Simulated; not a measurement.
{"formula": "Sr2LaCu4O8", "space_group": "Cmmm", "property": "relaxed structure and formation energy", "method": {"name": "r²SCAN", "program": "dft", "known_error": "On oxides and halides in our tests, it missed measured formation enthalpies by 0.07 eV per atom and volumes by 1% on average. Its competing phases and elements may have used any of our builds. Put on one zero, their energies agreed within 0.13 meV per atom in nine of ten, but about one magnetic run in fifty ended in another state."}, "notes": ["A learned potential took the relaxation's first steps, and DFT finished it. No distortion of lower symmetry was looked for, except any that an order of spins or orbitals brings, so the crystal may be unstable against one.", "The hull is built from a list of measured and predicted phases of these elements, in the same method. Most of those were relaxed by a learned potential and then loosely by DFT, which in a few left the potential's cell as it was.", "In our tests the cohesive energies of 22 transition metals missed by 0.4 eV per atom on average, and a compound carries its elements' errors in proportion.", "The states at the Fermi level are averaged over about 0.1 eV.", "A label such as Cu1 counts that element's sites, in the structure's order.", "The formation energy is relative to fcc Sr (ferromagnetic in r²SCAN, unlike the real metal; the moments lower that metal by about 8 meV per Sr atom), double hcp La, fcc Cu and O₂ molecules.", "Our list of phases has no other structure of this formula, so none was compared.", "Without a U, r²SCAN can turn an insulating oxide or halide with moments into a metal.", "r²SCAN can give a metal moments that are too large, or that the real one lacks, and can choose the wrong order."], "caution": "Some of these results are doubtful; see the notes after them.", "structure": {"cell": {"a": 3.866, "b": 26.844, "c": 3.809}, "sites": [["Sr", "4i", 0, 0.1363, 0], ["La", "2a", 0, 0, 0], ["Cu", "4j", 0, 0.2866, 0.5], ["Cu", "4j", 0, 0.4324, 0.5], ["O", "4i", 0, 0.4403, 0], ["O", "4j", 0, 0.0605, 0.5], ["O", "4j", 0, 0.2167, 0.5], ["O", "4j", 0, 0.3538, 0.5]], "relaxed_in": "r²SCAN", "before_relaxation": {"source": "a calculated one, made by putting other elements into a structure from the Materials Project or the Crystallography Open Database and relaxing it with the learned potential PET-OMat", "space_group": "Cmmm", "cell": {"a": 3.922, "b": 27.115, "c": 3.821}, "sites": [["Sr", "4i", 0, 0.1374, 0], ["La", "2a", 0, 0, 0], ["Cu", "4j", 0, 0.2864, 0.5], ["Cu", "4j", 0, 0.432, 0.5], ["O", "4i", 0, 0.4417, 0], ["O", "4j", 0, 0.0597, 0.5], ["O", "4j", 0, 0.2165, 0.5], ["O", "4j", 0, 0.354, 0.5]]}}, "values": {"formation_energy_eV_per_atom": -1.876, "energy_above_hull_meV_per_atom": 23, "cohesive_energy_eV_per_atom": 4.93, "band_gap_eV": 0.0, "states_at_fermi_level_per_eV_per_atom": 0.15, "unenhanced_sommerfeld_coefficient_mJ_per_K2_per_mol_of_atoms": 0.35, "density_g_per_cm3": 5.85, "volume_Å3_per_atom": 13.18, "magnetic_order": "antiferromagnetic", "kind_of_order_is_decided_in_this_method": true, "net_moment_μB_per_formula_unit": 0.0, "dimensions_of_bonding": 3, "is_polar": false, "nearest_neighbours_Å": {"Cu–O": 1.8, "La–O": 2.5, "Sr–O": 2.73}, "neighbours": {"Sr": "10 O at 2.73 to 2.88 Å", "La": "8 O (4 at 2.50 and 4 at 2.51 Å) [LaO₈ cube]", "Cu1": "4 O (1 at 1.80, 1 at 1.88 and 2 at 1.94 Å) [CuO₄ square]", "Cu2": "5 O (2 at 1.92, 2 at 1.94 and 1 at 2.11 Å) [CuO₅ square pyramid]", "O1 and O2": "2 Cu at 1.92 to 1.94 Å (167 to 169° apart), 2 La at 2.50 to 2.51 Å and 2 Sr at 2.79 to 2.82 Å", "O3": "3 Cu (1 at 1.88 and 2 at 1.94 Å) and 2 Sr at 2.88 Å", "O4": "2 Cu at 1.80 and 2.11 Å (180° apart) and 4 Sr at 2.73 Å"}, "shortest_distances_of_other_pairs_Å": {"Cu–Cu": 2.76, "La–Cu": 3.27, "Sr–Cu": 3.28, "Sr–La": 3.66, "Sr–Sr": 3.81, "La–La": 3.81}, "lowest_mixture_of_other_formulas": [{"formula": "SrCuO2", "space_group": "Cmcm", "share_of_atoms": 0.533, "formation_energy_eV_per_atom": -1.941, "structure_is_from": "the Materials Project"}, {"formula": "LaCu2O4", "space_group": "C2/c", "share_of_atoms": 0.467, "formation_energy_eV_per_atom": -1.852, "structure_is_from": "the Materials Project"}], "energy_above_that_mixture_meV_per_atom": 23}, "notes_on_the_results": {"notes": ["In a separate calculation of its elastic constants at 0 K, a strain lowered the structure's energy, so it came out mechanically unstable. These values are for it undistorted.", "Through its 10 O, Sr shares faces with 4 Sr, 1 La and 4 Cu, edges with 4 Cu, and corners with 4 Sr, 4 La and 2 Cu. Through its 8 O, La shares faces with 2 Sr, edges with 4 La and 8 Cu, and corners with 8 Sr. Through its 4 O, Cu1 shares edges with 4 Sr and 2 Cu, and corners with 2 Sr and 3 Cu (Cu–O–Cu 175 to 180°). Through its 5 O, Cu2 shares faces with 4 Sr, edges with 4 La, and corners with 5 Cu (Cu–O–Cu 167 to 180°)."]}, "run_times": {"relaxation_and_ground_state": ["The learned potential PET-MAD, first guess at the structure, which DFT may not use (15 atoms): 11 s on 4 vCPUs (AMD EPYC).", "r²SCAN single point, 10 runs (15 atoms): from 15 s (140 k-points, light settings) to 36 s (140 k-points, spin-polarised, light settings) on 4 vCPUs (AMD EPYC), summing to 4.4 min.", "r²SCAN single point, 13 runs (spin-polarised): from 10 s (15 atoms, 196 k-points, light settings) to 48 s (30 atoms, 242 k-points) on 16 vCPUs (AMD EPYC), summing to 4.7 min.", "r²SCAN relaxation, 3 runs (spin-polarised): from 18 s (15 atoms, 196 k-points, 5 steps) to 66 s (30 atoms, 242 k-points, 4 steps) on 16 vCPUs (AMD EPYC), summing to 1.7 min.", "r²SCAN single point with band energies (30 atoms, 242 k-points, bands at 164 k-points, spin-polarised): 1.9 min on 16 vCPUs (AMD EPYC).", "Together these used 2.5 vCPU-hours."]}}